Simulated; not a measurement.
{"formula": "CsKFe2I8", "space_group": "C2/m", "property": "refractive index and optical absorption", "method": {"name": "r²SCAN+U+rVV10 by independent particles, moved to HSE06's gap, without excitons, local fields, phonons or spin–orbit coupling", "program": "dft", "known_error": "We have no test on magnets, and in our tests on 54 other crystals with direct gaps over 1.2 eV, it missed the refractive index measured below the gap by 3% on average."}, "notes": ["In a magnet one shift for all transitions is crude, and those within an ion's own shell, which colour many such crystals, are missing. If p, d or f levels of I form a band edge, spin–orbit coupling mixes them, which can brighten a weak or forbidden transition, though not one that parity forbids, and can shrink the spread between polarisations.", "Spin–orbit coupling, which is left out, narrows the band gap by an estimated 0.11 eV, and may move the onsets by as much.", "The onsets share the error of HSE06's gap. In our tests on 44 magnetic insulators of 3d metals, HSE06 missed the measured gap, mostly an edge of absorption, by 0.7 eV on average, and was usually too wide.", "The remaining notes are on the crystal's structure and ground state.", "In our tests on five chlorides and bromides, the gap in r²SCAN with a U was up to 1.5 eV too narrow.", "With spin–orbit coupling a gap in r²SCAN+U+rVV10 is usually too narrow, so it needn't be nearer the real one than the gap without.", "r²SCAN+U+rVV10 can choose the wrong magnetic order, or give one to a crystal that really has none."], "caution": "The crystal's structure or ground state is in some doubt; see the notes after the results.", "structure": {"cell": {"a": 14.183, "b": 8.008, "c": 11.819, "beta": 125.98}, "sites": [["Cs", "2a", 0, 0, 0], ["K", "2d", 0, 0.5, 0.5], ["Fe", "4i", 0.2278, 0, 0.7903], ["I", "4i", 0.0118, 0, 0.6871], ["I", "4i", 0.3636, 0, 0.0573], ["I", "8j", 0.238, 0.2481, 0.3163]], "relaxed_in": "r²SCAN+U+rVV10 (U = 2.5 eV on Fe)", "starting_structure": "a calculated one from the Alexandria database"}, "values": {"refractive_index_at_long_wavelengths": 2.01, "electronic_permittivity": 4.03, "refractive_index_at_589_nm": 2.27, "refractive_index_at_589_nm_by_polarisation": {"at 23° from c": 2.24, "along b": 2.26, "at 13° from a": 2.31}, "birefringence_at_long_wavelengths": 0.039, "birefringence_at_589_nm": 0.073, "abbe_number": null, "onset_of_direct_absorption_at_1_per_μm_eV": 2.31, "onset_above_band_gap_eV": 0.13, "onset_of_direct_absorption_at_10_per_μm_eV": 2.53, "direct_absorption_at_589_nm_per_μm": 0, "efficiency_of_an_ideal_solar_cell_0.5_μm_thick_by_direct_absorption_percent": 15.3}, "ground_state": {"method": "r²SCAN+U+rVV10", "program": "dft", "energy_above_hull_meV_per_atom": 72, "magnetic_order": "antiferromagnetic"}, "notes_on_the_results": {"notes": ["Every transition is moved up by 0.76 eV, which makes the least direct gap 2.23 eV, as in HSE06. The band gap in HSE06 is 2.18 eV, and without phonons nothing is absorbed between the two.", "The transition across r²SCAN+U+rVV10's least direct gap is weak: its Kane energy 2|p|²/m is 0.03 eV, as a mean over polarisations. The first transition at that point whose mean Kane energy is 1 eV or more lies 2.47 eV higher.", "Some polarisation reaches 1 per μm at 2.29 eV, and at 2.39 eV all of them do, a spread of 0.10 eV. The first polarisation lies along b and the last at 7° from a, 90° apart.", "Up to 9 eV, the mean ε₂, smoothed by 0.1 eV, has peaks of 4.0 at 3.0 eV, 1.6 at 4.2 eV, 1.8 at 5.8 eV and 5.8 at 8.1 eV.", "The mean index rises by 0.5828 from 656 to 486 nm, for an Abbe number of 2.2, which doesn't count, since the crystal absorbs at or near those wavelengths.", "Sunlight (AM1.5G) offers 10.9 mA/cm² above the band gap of 2.18 eV, of which a film 500 nm thick on a mirror, with no reflection at its front, absorbs 8.9. With only the radiative loss of a perfect absorber with that gap, a film's efficiency would be 15.3%.", "The remaining notes are on the crystal's structure and ground state.", "The crystal's relaxation began in space group P-3m1 with 12 atoms in the primitive cell, and didn't keep that symmetry.", "The ground state's band edges weren't searched for again with spin–orbit coupling, so its gap with that may be too wide."]}, "run_times": {"this_property": ["HSE06 single point with band energies (24 atoms, 9 k-points, bands at 8 k-points, spin-polarised): 5.2 min on 32 vCPUs (Intel Xeon).", "r²SCAN+U+rVV10 single point with independent-particle optics (24 atoms, 36 k-points, 383 bands, k·p interpolation between the k-points, spin-polarised): 6.2 min on 16 vCPUs (Intel Xeon).", "r²SCAN+U+rVV10 single point with independent-particle optics (24 atoms, 36 k-points, 1 k-point for the optics, 65 empty bands, spin-polarised): 5.2 min on 16 vCPUs (Intel Xeon).", "Together these used 5.8 vCPU-hours."]}}